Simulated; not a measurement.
{"formula": "AgHg2InS4", "space_group": "I-42m", "property": "lattice thermal conductivity", "of": {"temperature_K": 300}, "method": {"name": "the phonons' Boltzmann equation with three-phonon, four-phonon and isotope scattering, and wave-like tunnelling between branches, on forces from r²SCAN+rVV10", "program": "The DFT code, phono3py 4.13 and FourPhonon 1.3, with our own scripts for the force constants", "known_error": "In our tests near 300 K, some in PBEsol, crystals that were too anharmonic for this method or had imaginary modes came out at 0.3 to 4 times the measured value."}, "notes": ["The crystal is taken as perfectly ordered, and any mixing of its elements on one kind of site, as in a solid solution, would usually lower the conductivity, and greatly if their masses differ widely.", "Wavevectors q are in the reciprocal axes of the conventional cell.", "The values leave out spin–orbit coupling.", "The remaining notes are on the crystal's structure and ground state.", "r²SCAN+rVV10 puts Cu's and Ag's filled d levels too high, so such a compound's gap is typically 0.6 to 1.1 eV too narrow, and can close."], "caution": "Some of these results are doubtful; see the notes after them.", "structure": {"cell": {"a": 5.88, "c": 11.528}, "sites": [["Ag", "2a", 0, 0, 0], ["Hg", "4d", 0, 0.5, 0.25], ["In", "2b", 0, 0, 0.5], ["S", "8i", 0.2457, 0.2457, 0.379]], "relaxed_in": "r²SCAN+rVV10", "starting_structure": "a calculated one from the Alexandria database"}, "values": {"conductivity_W_per_m_K": null}, "ground_state": {"method": "r²SCAN+rVV10", "program": "dft", "energy_above_hull_meV_per_atom": 23, "magnetic_order": "none"}, "notes_on_the_results": {"notes": ["The conductivity isn't settled, since at 300 K the calculated widths of its phonons are on average 9.5% of their frequencies, and we trust this perturbation theory only up to 8%. Without four-phonon scattering, whose calculated rates are unsure once they are so high, the mean width would be 4.7%. The fitted force constants give no imaginary phonon.", "The solution itself came to 0.39 W/(m K), as a mean over directions. That and the figures below may be far off, and count as no values. In our tests, crystals that were too anharmonic mostly came out at 0.4 to 0.9 times their measured conductivities, but CuI at 4 times. The force constants were fitted to the forces in 140 randomly displaced supercells, without the long-range forces of Born charges, for which the crystal's gap in r²SCAN+rVV10 is too narrow.", "By direction, the solution came to 0.41 W/(m K) in the plane of a and b, and 0.34 along c.", "The heat capacity is 1.55 MJ/(m³ K). In displacements as large as classical thermal motion's, the cubic forces are 26% of the harmonic ones. The strongest bonds set that figure, which says little of a loosely held atom. Over all the modes, most of which carry little heat, the phonons' widths are on average 9.5% of their frequencies, and would be 4.7% without four-phonon scattering. Four-phonon collisions make 46% of the scattering of those that carry the heat.", "Half of the heat is carried by phonons below 30 cm⁻¹, and nine tenths below 113, in a spectrum that reaches 329 and whose widest gap runs from 118 to 193. Half is carried by free paths of over 2.9 nm, in modes that hold 1.2% of the heat capacity. Half is carried by phonons that are faster than 1.5 km/s, and half by those that live longer than 1.9 ps. These medians follow whichever modes still carry the heat, so more scattering can raise them.", "By frequency, in steps of 25 cm⁻¹ from zero, the shares of the heat are 43, 18, 16, 8, 8, 0, 0, 0, 2 and 3%, with 4% above 250. By branch, counted from the lowest at each wavevector, the first 6 carry 22, 19, 3, 2, 3 and 9%, and the other 18 together 42%.", "These are the 8 modes with the largest shares of the heat on this mesh of 1,210 wavevectors, each with its number of equivalent wavevectors, its frequency, speed and lifetime, and their joint share: branch 1 at q = (1/11, 0, 0), ×4, 9 cm⁻¹, 1.6 km/s, 56 ps, 7.2%; branch 2 at q = (1/11, 0, 0), ×4, 9 cm⁻¹, 1.6 km/s, 40 ps, 4.8%; branch 2 at q = (1/11, 1/11, 0), ×4, 13 cm⁻¹, 1.7 km/s, 26 ps, 3.1%; branch 6 at q = (1/11, 0, 1/5), ×8, 28 cm⁻¹, 2.9 km/s, 4.0 ps, 3.1%; branch 2 at q = (1/11, 0, 1/5), ×8, 13 cm⁻¹, 1.5 km/s, 14 ps, 2.8%; branch 1 at q = (1/11, 0, 1/5), ×8, 7 cm⁻¹, 0.93 km/s, 32 ps, 2.6%; branch 1 at q = (1/11, 1/11, 1/5), ×8, 11 cm⁻¹, 1.1 km/s, 22 ps, 2.0%; branch 1 at q = (0, 0, 1/5), ×2, 10 cm⁻¹, 1.5 km/s, 30 ps, 1.9%. The modes nearest Γ also stand for the longer waves that the mesh misses, so their shares, and those of the lowest frequencies, depend on the mesh. The four-phonon rates are sampled at random, so the lifetime and share of a mode that is scattered mostly that way can be far off.", "It would be 95% higher without four-phonon scattering, the same with one isotope of each element, and 1% lower by relaxation times, which treat every collision as resisting the flow. The rise without four-phonon scattering is more than those collisions' share suggests, partly since it rests on modes with little other scattering, which are sampled coarsely. Tunnelling between modes gives 37% of it, or 0.15 W/(m K), which is left out of the shares of the heat above. Our own correction for the longest sound waves, which phono3py's mesh samples poorly, gives 8% of the conductivity. In grains of 100 nm, whose walls scatter every phonon, it is 0.36 W/(m K), or 92% as much. Of the heat in those grains, tunnelling aside, half is carried below 39 cm⁻¹ and nine tenths below 116, and the lowest three branches carry 37%. With the bulk crystal's tunnelling, the conductivity within such a grain is 0.38 W/(m K) along a, 0.38 along b and 0.31 along c. Tunnelling isn't calculated again for the mean values without four-phonon scattering, with one isotope of each element and in grains, but is held at 0.15 W/(m K).", "By the fitted force constants, the lowest optical mode at Γ is 21 cm⁻¹, moving the atoms mostly perpendicular to c, with 42% of its kinetic energy on Ag, 41% on Hg and 11% on S; and the lowest mode of the waves that double the cell, at q = (1/2, 1/2, 0), is 16 cm⁻¹, moving the atoms mostly perpendicular to c, with 92% of its kinetic energy on Hg. Under 40 cm⁻¹ the fit can be off by tens of cm⁻¹, and can hide a weak instability.", "At 300 K its phonons are strongly damped. Heat then also shifts their frequencies, which is left out, and can change the value by a third or more.", "A separate calculation of its harmonic spectrum, by frozen waves, found no imaginary mode at its own wavevectors."]}, "run_times": {"this_property": ["Drawing of randomly displaced supercells: 1 s on 4 vCPUs (AMD EPYC).", "r²SCAN+rVV10 single point, 144 runs: from 11 s (24 atoms, 32 k-points) to 65 s (40 atoms, 24 k-points) on 16 vCPUs, summing to 58 min.", "phono3py and FourPhonon, phonon Boltzmann transport with three-phonon scattering and randomly sampled four-phonon processes, after a fit of force constants to given forces (8 atoms, 1,210 three-phonon q-points): 3.6 min on 16 vCPUs (AMD EPYC).", "Together these used 16 vCPU-hours."]}}